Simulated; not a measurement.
{"formula": "Mg2SnSiAs4", "space_group": "I-4", "property": "point defect", "of": {"defect": "O on As's site"}, "method": {"name": "HSE06 supercell at one k-point, with the atoms held where r²SCAN+rVV10 left them after a search in PBEsol, and corrected for its size", "program": "VASP 6.6.1, with our DFT code for the band gap and the permittivities, and pydefect 0.10.1 for the correction", "known_error": "Twenty donors' levels were 0.13 eV from measured ones on average, but the eight deeper than 0.1 eV were 0.3 off and the worst 1.2; it binds localised holes less deeply than our study in r²SCAN, by up to 2 eV in the widest gaps."}, "notes": ["Charges from +1 to −1 were calculated, in a supercell of 48 atoms whose images lie 11.0 Å apart. There, at one mean-value k-point, away from Γ, VASP relaxed eleven defect structures with PBEsol, and then, with r²SCAN+rVV10, the best at each charge that the defect held. A relaxation stops, often at its first step in the second functional, once it is predicted to gain under 4 meV more in the first or 8 meV in the second, and that gain is counted. One that runs out of steps may have up to 50 meV left. The size correction (after Kumagai and Oba) uses a static permittivity of 11.3 to 11.8 by axis.", "Only the nearest neighbours are listed, so longer bonds may be left out.", "The remaining notes are on the crystal's structure and ground state.", "The gap in r²SCAN+rVV10 is typically 20 to 30% too narrow, by our tests."], "caution": "Some of these results are doubtful; see the notes after them.", "values": {"host_band_gap_eV": 1.89, "stable_charges": [1, 0, -1], "transition_levels": [{"charges": "+1/0", "above_valence_band_eV": 0.7, "below_conduction_band_eV": 1.19}, {"charges": "0/-1", "above_valence_band_eV": 0.88, "below_conduction_band_eV": 1.01}]}, "structure": {"cell": {"a": 5.979, "c": 11.294}, "sites": [["Mg", "2a", 0, 0, 0], ["Mg", "2c", 0, 0.5, 0.25], ["Sn", "2b", 0, 0, 0.5], ["Si", "2d", 0, 0.5, 0.75], ["As", "8g", 0.2297, 0.268, 0.8665]], "relaxed_in": "r²SCAN+rVV10", "starting_structure": "a calculated one from the Open Quantum Materials Database"}, "ground_state": {"method": "r²SCAN+rVV10", "program": "our DFT code", "energy_above_hull_meV_per_atom": 3, "magnetic_order": "none"}, "notes_on_the_results": {"notes": ["VASP then ran HSE06 on four of the defect's structures and on the perfect cell, with the atoms held. Those are the states that were stable in r²SCAN or might become so, and the hybrid hasn't tested any other charge. The valence-band top is the perfect cell's highest level, moved by r²SCAN's step from its k-point to the true top, and the gap of 1.9 eV is HSE06's by our DFT code. These values leave out spin–orbit coupling, which narrows the ground state's gap by 0.06 eV.", "As the Fermi level rises through the gap, the defect's charge goes from +1 to 0, then −1. (+1/0) lies 0.70 eV above the valence-band top and 1.19 eV below the conduction-band bottom. (0/−1) lies 0.88 eV above the valence-band top and 1.01 eV below the conduction-band bottom.", "Counting from the valence-band top, the study from r²SCAN+rVV10's energies, in the same gap, has (+1/0) unsettled at 0.51 eV; (0/−1) at 0.86 eV. That study's energy at a charge of 0 isn't plain r²SCAN's, whose self-interaction tends to spread a carrier. The trapped hole's energy is taken from its orbital, as calculated in the same structure without that carrier.", "At a charge of +1, it has 1 Si at 1.70 Å and 2 Mg at 2.08 Å, where As had 1 Si at 2.35 Å, 2 Mg at 2.59 to 2.63 Å and 1 Sn at 2.61 Å (of which 1 Sn is now 3.65 Å away), and lies 0.5 Å off the site. At a charge of 0, with one unpaired electron and 46% of the atoms' spin on one Sn, it has 1 Si at 1.69 Å and 2 Mg at 2.06 to 2.09 Å, where As had 1 Si at 2.35 Å, 2 Mg at 2.59 to 2.63 Å and 1 Sn at 2.61 Å (of which 1 Sn is now 3.30 Å away), and lies 0.7 Å off the site. At a charge of −1, it has 1 Si at 1.67 Å and 2 Mg at 2.04 to 2.07 Å, where As had 1 Si at 2.35 Å, 2 Mg at 2.59 to 2.63 Å and 1 Sn at 2.61 Å (of which 1 Sn is now 3.22 Å away), and lies 0.8 Å off the site, and 2 Mg atoms have moved 0.6 to 0.8 Å towards the defect's site.", "With self-interaction taken out, the study in r²SCAN traps a hole 0.86 eV from the valence-band top, at a charge of 0. Methods can differ by half an eV or more on such a carrier, even on one structure.", "The charge 0 is stable by only 0.09 eV, which is within this method's error, so it may not be stable at all."]}, "run_times": {"this_property": ["Our DFT code, r²SCAN single point, 2 runs (8 atoms): 8 s (4×4×4 k-mesh) and 13 s (200 k-points) on 4 vCPUs (AMD EPYC).", "Our DFT code, r²SCAN single point with band energies, 2 runs (8 atoms, 4×4×4 k-mesh): 10 s (bands at 18 k-points) and 19 s (bands at 62 k-points) on 4 vCPUs (AMD EPYC).", "Our DFT code, HSE06 single point with band energies (8 atoms, 4×4×4 k-mesh, bands at 3 k-points): 59 s on 16 vCPUs (AMD EPYC).", "Our DFT code, r²SCAN single point with band energies (8 atoms, 5×5×5 k-mesh, bands at 4 k-points): 9 s on 4 vCPUs (AMD EPYC).", "Our DFT code, r²SCAN DFPT Γ-point phonons, permittivity and Born charges with their ground state (8 atoms, 75 k-points, 7×7×7 k-mesh for the density and further k-points of its own for the field's response): 69 s on 16 vCPUs (AMD EPYC).", "pydefect, finite-size charge corrections, 16 runs: 2 to 3 s each on 4 vCPUs (AMD EPYC), summing to 33 s.", "Its runs, timed or not, include those on the perfect crystal, and the semilocal search for the defect's structures."]}}